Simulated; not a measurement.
{"formula": "Cs2CoCl4", "space_group": "Pnma", "property": "magnetic ground state among collinear orders", "method": {"name": "r²SCAN+U+rVV10 (U = 2.3 eV on Co)", "program": "dft", "known_error": "On oxides and halides with a U in our tests, it told rightly whether a magnet has a net moment or is an antiferromagnet in 158 of 184, missed measured ordered moments by 0.3 μB on average, and gave an order to 10 of 11 that really have none."}, "notes": ["The moments are spins alone, and a site's is that within a sphere whose radius is about 0.4 of its atom's shortest bond.", "A label such as Cl1 counts that element's sites, in the structure's order.", "In our tests on five chlorides and bromides, the gap in r²SCAN with a U was up to 1.5 eV too narrow."], "caution": "Some of these results are doubtful; see the notes after them.", "structure": {"cell": {"a": 9.742, "b": 7.272, "c": 12.7}, "sites": [["Cs", "4c", 0.0237, 0.25, 0.17], ["Cs", "4c", 0.3599, 0.25, 0.8982], ["Co", "4c", 0.2631, 0.25, 0.5784], ["Cl", "4c", 0.1873, 0.25, 0.4096], ["Cl", "4c", 0.4945, 0.25, 0.6044], ["Cl", "8d", 0.1717, -0.0035, 0.6535]], "relaxed_in": "r²SCAN+U+rVV10 (U = 2.3 eV on Co)", "starting_structure": "a calculated one from the Materials Project"}, "values": {"magnetic_order": "antiferromagnetic", "kind_of_order_is_decided_in_this_method": false, "net_moment_μB_per_formula_unit": 0.0, "site_moments_μB": {"Co": [2.56, -2.56], "Cl1": [0.05, -0.05], "Cl2": [0.04, -0.04], "Cl3": [0.05, -0.05]}, "list_of_orders": [{"order": "spins opposed in half of the Co–Co pairs at 6.20 Å and none at 6.54 Å", "energy_meV_per_magnetic_atom": -0.7}, {"order": "spins opposed in half of the Co–Co pairs at 6.20 Å and all at 6.54 Å", "energy_meV_per_magnetic_atom": -0.7}, {"order": "spins opposed in half of the Co–Co pairs at 6.20 Å and half at 6.54 Å", "energy_meV_per_magnetic_atom": -0.7}, {"order": "the ground state's order (spins opposed in all of the Co–Co pairs at 6.20 Å and none at 6.54 Å)", "energy_meV_per_magnetic_atom": -0.3}, {"order": "parallel spins", "energy_meV_per_magnetic_atom": 0}]}, "measured": ["The measured magnetic order is antiferromagnetic, at 0.08 K, by neutron diffraction, on a single crystal (Kenzelmann et al., arXiv:cond-mat/0203070, 2002).", "The measured ordered moment of its Co atoms is 1.7 ± 0.4 μB, at 0.08 K, by neutron diffraction, on a single crystal (Kenzelmann et al., arXiv:cond-mat/0203070, 2002).", "A real order can be non-collinear, or repeat over a longer distance than any of the few arrangements that are calculated.", "An ordered moment that is measured by neutrons includes the orbital part, and in an antiferromagnet is lowered by zero-point fluctuations of the spins, while a calculated one is the spin within a sphere."], "ground_state": {"method": "r²SCAN+U+rVV10", "program": "dft", "energy_above_hull_meV_per_atom": 0}, "notes_on_the_results": {"notes": ["By their coarse meshes of k-points, the list's energies can be several meV off.", "The lowest orders that were compared lie within 1 meV per magnetic atom of each other, so in this method the crystal would order only below about 10 K, if at all, unless other pairs of spins couple more strongly.", "The magnetic order is undecided, since the lowest states are too close to rank with confidence. One of them has a net moment of 1.5 μB per formula unit, and the values are for another. Spins are opposed in all of the Co–Co pairs at 6.20 Å and in none at 6.54 Å. The spins form alternating (010) layers, 3.6 Å apart.", "No state is clearly lower than this one, of those found from 11 collinear starts. The list's distances and energies, per Co, are from rougher runs with fewer k-points, on the structure relaxed from parallel spins. With the full k-points, and relaxed only where that promised a gain, this state lies 0.3 meV per Co below parallel spins. The gap depends on the order: in r²SCAN+U+rVV10 and on the same k-points, another state, with a net moment of 1.5 μB per formula unit, has a gap that is 0.06 eV narrower. In the rougher runs, an opposed order at −0.7 meV per Co has a gap in r²SCAN+U+rVV10 that is 0.12 eV wider than parallel spins'. The list leaves out further states, from −0.2 up.", "The electrons with a U may settle in several states, and this is the lowest that a search found in this cell."]}}